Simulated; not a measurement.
{"material": "In(101) on YF₃(111) (β-YF₃ structure)", "family": "metal films on oxides and halides", "design": {"metal": "In(101)", "substrate": "YF3(111)"}, "interface": "In(101) on YF₃(111) (β-YF₃ structure)", "metal_structure": "body-centred tetragonal", "model": "A clean film on a clean face, at 0 K. It is strained to a common cell with at least six of its atoms to a layer, and never to a smaller one or a multiple of that, even where the two lattices match, so it usually meets the face at many different sites. The work of adhesion is the work to part them, or twice the metal's surface energy if that is less. The contact angle follows from it by the Young–Dupré equation.", "method": "r²SCAN+rVV10 with PAW at 450 eV, in the DFT code. The learned potential PET-MAD searched for the face's reconstruction and the film's placing, and DFT relaxed the lowest that it found, with the ceramic's lower half held and the film's outer layers rigid. There is no dipole correction. Each material's crystal and surface energy, and an insulator's band edges, were calculated once beforehand, and aren't among this design's timed runs.", "check_against_measurements": {"summary": "The work of adhesion was compared with published wetting, mostly read at second hand (Harding 1970, Ogino 1973, Li 1992, Gladkikh 2015, and others). Nearly all is of liquid drops, whose works were divided by 0.78, the median ratio of the liquids' measured tensions to the calculated surface energies. On 46 pairs, changes were 0.73 J/m² off, against 0.84 for predicting none, but changes of substrate alone were no better than predicting none, and Fe, Co and Ni on silica came out about 1 J/m² too low. So the least change is supported only for a change of metal. A single contact angle, fitted to all pairs, does better, at 0.60. Pairs that reacted in the laboratory were left out, though some are allowed here, such as Ti on MgO. The angle was not scored, and the height and the barrier are unchecked. Three pairs that were found later, on Y₂O₃ and BaTiO₃, were missed by 0.4 to 0.6 J/m², and leave those figures nearly as they are. Only 16 of the listed crystals were compared, so the rest are unchecked, as are films of Sb, Bi and compounds.", "properties": {"work of adhesion": {"bar": "missed, with an error in a change of 0.73 J/m² where at most 0.45 was allowed, and 73% of signs right where 80% were needed", "least_change_taken_as_resolved": "0.8 J/m²"}}, "failed": {"a work of adhesion's change between two substrates": "an error in a change of 0.68 J/m², against a bar of 0.45 and 0.60 for predicting no change"}}, "work_of_adhesion_J_per_m2": 0.39, "work_to_part_J_per_m2": 0.39, "work_to_part_before_sides_relax_J_per_m2": 0.46, "work_to_part_by_PET_MAD_J_per_m2": 0.22, "contact_angle_degrees": 105, "metal_surface_energy_J_per_m2": 0.52, "ceramic_surface_energy_mean_of_both_faces_J_per_m2": 0.97, "first_layer_above_highest_ceramic_atom_angstrom": 2.27, "first_layer_to_nearest_ceramic_atom": {"In–F": {"least_angstrom": 2.61, "mean_angstrom": 3.0}, "In–Y": {"least_angstrom": 3.57, "mean_angstrom": 4.02}}, "in_the_top_angstrom_of_a_cell_of_the_bare_face": "4 F", "area_angstrom2": 119.0, "film_principal_strains": [0.0223, -0.0569], "angle_as_laid_between_film_shortest_in_plane_bond_and_face_shortest_repeat_degrees": 50.8, "k_mesh": [3, 2, 1], "electron_barrier_with_HSE06_edges_eV": 3.79, "ceramic_HSE06_gap_on_its_mesh_eV": 10.32, "barrier_range_over_the_middle_atoms_eV": 0.59, "barrier_definition": "The bulk's HSE06 conduction edge, lined up on the electrostatic potential at the slab's middle atoms, less the slab's r²SCAN+rVV10 Fermi level. The range is the span of those atoms' line-ups. That span is between single sites of a thin, relaxed slab, and isn't the mean's error. In 173 test designs the innermost atoms alone moved the mean by at most about 0.25 eV.", "bulk_HSE06_and_r2SCAN_edges_seconds_on_16_CPUs": 31, "crystals": ["YF₃ is indexed in Pnma, with a = 6.364 Å, b = 6.838 Å, c = 4.347 Å, as DFT relaxed it. It started from the Crystallography Open Database's entry 4124705, which PET-MAD relaxed first."], "structure_relaxed_by_PET_MAD": {"cell_angstrom": [[2.452, 7.723, 0.0], [-12.963, 7.723, 0.0], [0.0, 0.0, 31.176]], "elements": ["F", "F", "F", "F", "F", "F", "F", "F", "Y", "Y", "F", "F", "F", "F", "Y", "Y", "Y", "Y", "F", "F", "F", "F", "Y", "Y", "F", "F", "F", "F", "F", "F", "F", "F", "F", "F", "F", "F", "F", "F", "F", "F", "Y", "Y", "F", "F", "F", "F", "Y", "Y", "Y", "Y", "F", "F", "F", "F", "Y", "Y", "F", "F", "F", "F", "F", "F", "F", "F", "F", "F", "F", "F", "F", "F", "F", "F", "Y", "Y", "F", "F", "F", "F", "Y", "Y", "Y", "Y", "F", "F", "F", "F", "Y", "Y", "F", "F", "F", "F", "F", "F", "F", "F", "In", "In", "In", "In", "In", "In", "In", "In", "In", "In", "In", "In", "In", "In", "In", "In", "In", "In", "In", "In", "In", "In", "In", "In", "In", "In", "In", "In", "In", "In", "In", "In", "In", "In", "In", "In", "In", "In", "In", "In", "In", "In", "In", "In", "In", "In", "In", "In", "In", "In", "In", "In"], "positions_angstrom": [[-0.987, 6.795, 5.5], [-8.694, 6.795, 5.5], [-4.202, 9.052, 5.818], [-11.909, 9.052, 5.818], [-0.97, 3.662, 6.091], [-6.226, 11.386, 6.091], [-3.184, 5.338, 6.112], [-8.44, 13.062, 6.112], [-2.946, 7.451, 6.529], [-10.653, 7.451, 6.529], [-5.092, 3.462, 6.693], [-10.348, 11.185, 6.693], [-1.115, 8.984, 6.56], [-8.822, 8.984, 6.56], [0.453, 7.324, 7.004], [-7.254, 7.324, 7.004], [-2.931, 3.373, 7.166], [-8.186, 11.096, 7.166], [-1.232, 1.601, 7.388], [-6.487, 9.324, 7.388], [-5.026, 6.955, 7.369], [-10.282, 14.678, 7.369], [0.62, 2.959, 7.475], [-4.636, 10.682, 7.475], [0.86, 5.274, 7.773], [-6.847, 5.274, 7.773], [-1.487, 6.739, 8.098], [-9.194, 6.739, 8.098], [-3.244, 8.944, 8.188], [-10.951, 8.944, 8.188], [-1.248, 3.982, 8.595], [-6.503, 11.705, 8.595], [-3.598, 4.926, 8.676], [-8.853, 12.649, 8.676], [0.817, 7.484, 9.17], [-6.89, 7.484, 9.17], [-3.288, 2.166, 9.217], [-8.543, 9.89, 9.217], [-5.745, 3.548, 9.325], [-11.0, 11.272, 9.325], [-5.464, 5.787, 9.659], [-10.72, 13.51, 9.659], [0.08, 1.859, 9.786], [-5.176, 9.582, 9.786], [-3.614, 7.111, 9.885], [-11.321, 7.111, 9.885], [-1.919, 5.578, 10.058], [-7.174, 13.301, 10.058], [-2.99, 9.292, 10.376], [-10.695, 9.29, 10.377], [-1.273, 7.754, 10.64], [-8.98, 7.761, 10.636], [0.286, 5.282, 10.713], [-7.425, 5.289, 10.697], [-1.876, 1.412, 10.757], [-7.13, 9.143, 10.758], [-1.604, 3.607, 11.172], [-6.857, 11.334, 11.176], [-4.04, 4.967, 11.292], [-9.318, 12.689, 11.308], [1.934, 7.363, 11.339], [-5.771, 7.383, 11.331], [-1.289, 9.954, 11.808], [-9.001, 9.955, 11.82], [-3.654, 10.879, 11.935], [-11.364, 10.877, 11.931], [-1.636, 5.91, 12.344], [-9.353, 5.911, 12.331], [-3.409, 8.123, 12.403], [-11.111, 8.114, 12.415], [-0.537, 1.866, 12.704], [-5.787, 9.606, 12.718], [-0.273, 4.168, 12.978], [-5.52, 11.902, 12.999], [0.138, 7.87, 13.327], [-7.573, 7.889, 13.328], [1.607, 5.477, 13.187], [-6.094, 5.503, 13.127], [-4.379, 3.802, 13.294], [-9.645, 11.515, 13.307], [2.339, 7.531, 13.477], [-5.375, 7.545, 13.475], [-3.769, 5.923, 13.991], [-9.029, 13.637, 14.008], [-2.245, 3.669, 13.842], [-7.516, 11.395, 13.832], [-1.954, 7.442, 13.984], [-9.645, 7.41, 13.996], [-1.752, 9.581, 14.385], [-9.453, 9.574, 14.427], [-3.912, 11.228, 14.523], [-11.713, 11.125, 14.499], [-0.726, 5.721, 14.735], [-8.417, 5.702, 14.687], [-3.961, 8.196, 14.981], [-11.654, 8.195, 14.982], [-6.723, 11.926, 17.449], [-8.057, 14.918, 17.629], [-11.449, 15.702, 17.507], [-6.284, 17.371, 17.292], [-9.504, 18.066, 16.809], [-12.85, 18.57, 17.381], [-16.438, 19.074, 16.964], [-10.119, 12.694, 17.537], [-10.991, 21.05, 17.254], [-14.396, 21.376, 17.499], [-17.748, 22.072, 17.368], [-14.876, 16.209, 17.582], [-15.788, 24.383, 17.439], [-8.709, 11.63, 20.236], [-10.162, 14.635, 20.267], [-13.504, 15.191, 20.279], [-8.204, 16.992, 20.183], [-11.548, 17.587, 20.21], [-14.968, 18.195, 20.198], [-18.287, 18.741, 20.246], [-9.614, 19.935, 20.193], [-12.962, 20.521, 20.239], [-16.371, 21.118, 20.201], [-6.725, 13.987, 20.302], [-14.436, 23.496, 20.24], [-17.802, 24.116, 20.189], [-7.395, 10.551, 22.976], [-8.823, 13.521, 22.976], [-12.192, 14.115, 22.976], [-6.883, 15.898, 22.976], [-10.252, 16.492, 22.976], [-13.62, 17.086, 22.976], [-16.989, 17.68, 22.976], [-8.312, 18.868, 22.976], [-11.68, 19.462, 22.976], [-15.049, 20.056, 22.976], [-18.417, 20.65, 22.976], [-13.109, 22.433, 22.976], [-16.477, 23.027, 22.976], [-7.38, 12.448, 25.676], [-8.808, 15.419, 25.676], [-12.177, 16.013, 25.676], [-6.868, 17.795, 25.676], [-10.237, 18.389, 25.676], [-13.605, 18.984, 25.676], [-16.974, 19.578, 25.676], [-10.748, 13.043, 25.676], [-11.665, 21.36, 25.676], [-15.034, 21.954, 25.676], [-18.402, 22.548, 25.676], [-15.545, 16.607, 25.676], [-16.462, 24.924, 25.676]]}, "structure_relaxed_by_DFT": {"cell_angstrom": [[2.452, 7.723, 0.0], [-12.963, 7.723, 0.0], [0.0, 0.0, 31.176]], "elements": ["F", "F", "F", "F", "F", "F", "F", "F", "Y", "Y", "F", "F", "F", "F", "Y", "Y", "Y", "Y", "F", "F", "F", "F", "Y", "Y", "F", "F", "F", "F", "F", "F", "F", "F", "F", "F", "F", "F", "F", "F", "F", "F", "Y", "Y", "F", "F", "F", "F", "Y", "Y", "Y", "Y", "F", "F", "F", "F", "Y", "Y", "F", "F", "F", "F", "F", "F", "F", "F", "F", "F", "F", "F", "F", "F", "F", "F", "Y", "Y", "F", "F", "F", "F", "Y", "Y", "Y", "Y", "F", "F", "F", "F", "Y", "Y", "F", "F", "F", "F", "F", "F", "F", "F", "In", "In", "In", "In", "In", "In", "In", "In", "In", "In", "In", "In", "In", "In", "In", "In", "In", "In", "In", "In", "In", "In", "In", "In", "In", "In", "In", "In", "In", "In", "In", "In", "In", "In", "In", "In", "In", "In", "In", "In", "In", "In", "In", "In", "In", "In", "In", "In", "In", "In", "In", "In"], "positions_angstrom": [[-0.987, 6.795, 5.5], [-8.694, 6.795, 5.5], [-4.202, 9.052, 5.818], [-11.909, 9.052, 5.818], [-0.97, 3.662, 6.091], [-6.226, 11.386, 6.091], [-3.184, 5.338, 6.112], [-8.44, 13.062, 6.112], [-2.946, 7.451, 6.529], [-10.653, 7.451, 6.529], [-5.092, 3.462, 6.693], [-10.348, 11.185, 6.693], [-1.115, 8.984, 6.56], [-8.822, 8.984, 6.56], [0.453, 7.324, 7.004], [-7.254, 7.324, 7.004], [-2.931, 3.373, 7.166], [-8.186, 11.096, 7.166], [-1.232, 1.601, 7.388], [-6.487, 9.324, 7.388], [-5.026, 6.955, 7.369], [-10.282, 14.678, 7.369], [0.62, 2.959, 7.475], [-4.636, 10.682, 7.475], [0.86, 5.274, 7.773], [-6.847, 5.274, 7.773], [-1.487, 6.739, 8.098], [-9.194, 6.739, 8.098], [-3.244, 8.944, 8.188], [-10.951, 8.944, 8.188], [-1.248, 3.982, 8.595], [-6.503, 11.705, 8.595], [-3.598, 4.926, 8.676], [-8.853, 12.649, 8.676], [0.817, 7.484, 9.17], [-6.89, 7.484, 9.17], [-3.288, 2.166, 9.217], [-8.543, 9.89, 9.217], [-5.745, 3.548, 9.325], [-11.0, 11.272, 9.325], [-5.464, 5.787, 9.659], [-10.72, 13.51, 9.659], [0.08, 1.859, 9.786], [-5.176, 9.582, 9.786], [-3.614, 7.111, 9.885], [-11.321, 7.111, 9.885], [-1.919, 5.578, 10.058], [-7.174, 13.301, 10.058], [-2.993, 9.29, 10.383], [-10.699, 9.295, 10.384], [-1.286, 7.755, 10.586], [-8.994, 7.76, 10.584], [0.28, 5.298, 10.669], [-7.427, 5.294, 10.658], [-1.883, 1.377, 10.822], [-7.141, 9.101, 10.823], [-1.591, 3.594, 11.144], [-6.846, 11.311, 11.134], [-4.039, 4.953, 11.249], [-9.311, 12.673, 11.257], [1.978, 7.365, 11.323], [-5.719, 7.379, 11.312], [-1.304, 9.981, 11.765], [-9.019, 9.979, 11.778], [-3.656, 10.892, 11.886], [-11.365, 10.908, 11.886], [-1.656, 5.904, 12.283], [-9.37, 5.9, 12.256], [-3.401, 8.139, 12.352], [-11.108, 8.151, 12.347], [-0.513, 1.884, 12.7], [-5.765, 9.606, 12.713], [-0.252, 4.184, 12.952], [-5.506, 11.899, 12.941], [0.096, 7.921, 13.025], [-7.61, 7.924, 13.004], [1.611, 5.511, 13.12], [-6.09, 5.518, 13.052], [-4.389, 3.822, 13.271], [-9.654, 11.543, 13.29], [2.318, 7.562, 13.514], [-5.394, 7.552, 13.504], [-3.767, 5.945, 13.923], [-9.016, 13.673, 13.904], [-2.242, 3.7, 13.782], [-7.51, 11.414, 13.751], [-1.931, 7.463, 13.923], [-9.628, 7.443, 13.9], [-1.698, 9.595, 14.304], [-9.375, 9.591, 14.338], [-3.914, 11.229, 14.426], [-11.678, 11.15, 14.42], [-0.668, 5.77, 14.608], [-8.403, 5.721, 14.542], [-3.884, 8.247, 14.869], [-11.54, 8.245, 14.856], [-6.54, 12.279, 17.322], [-7.907, 15.172, 17.459], [-11.589, 15.816, 16.92], [-6.09, 17.647, 17.05], [-9.422, 18.084, 16.91], [-12.947, 18.702, 16.972], [-16.275, 19.205, 16.953], [-10.002, 12.885, 17.149], [-10.902, 20.99, 17.216], [-14.352, 21.603, 17.263], [-17.506, 22.286, 16.8], [-14.844, 16.276, 17.435], [-15.79, 24.692, 17.339], [-8.882, 11.514, 19.9], [-10.39, 14.538, 19.801], [-13.613, 15.028, 20.027], [-8.373, 16.848, 20.04], [-11.744, 17.44, 19.73], [-15.119, 18.113, 19.971], [-18.463, 18.64, 20.074], [-9.742, 19.742, 19.98], [-13.092, 20.366, 19.942], [-16.557, 21.04, 19.759], [-6.916, 13.875, 20.105], [-14.561, 23.359, 20.019], [-17.948, 23.948, 19.779], [-7.296, 10.508, 22.689], [-8.724, 13.478, 22.689], [-12.093, 14.072, 22.689], [-6.784, 15.855, 22.689], [-10.152, 16.449, 22.689], [-13.521, 17.043, 22.689], [-16.89, 17.637, 22.689], [-8.212, 18.825, 22.689], [-11.581, 19.419, 22.689], [-14.95, 20.013, 22.689], [-18.318, 20.608, 22.689], [-13.01, 22.39, 22.689], [-16.378, 22.984, 22.689], [-7.28, 12.406, 25.389], [-8.709, 15.376, 25.389], [-12.077, 15.97, 25.389], [-6.769, 17.752, 25.389], [-10.137, 18.347, 25.389], [-13.506, 18.941, 25.389], [-16.874, 19.535, 25.389], [-10.649, 13.0, 25.389], [-11.566, 21.317, 25.389], [-14.934, 21.911, 25.389], [-18.303, 22.505, 25.389], [-15.446, 16.564, 25.389], [-16.363, 24.882, 25.389]]}, "run_times": ["search of a film's placings with PET-MAD (148 atoms): 129 s on 16 vCPUs (AMD EPYC).", "r²SCAN+rVV10 relaxation of a slab, 5 runs (52 to 148 atoms): 44 to 787 s each on 16 vCPUs (AMD EPYC, Intel Xeon).", "r²SCAN+rVV10 levels of a slab (148 atoms): 100 s on 16 vCPUs (Intel Xeon)."]}